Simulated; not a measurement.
{"formula": "AgZnAsS3", "space_group": "Cc", "property": "vacancy", "of": {"defect": "As vacancy", "charge": 0}, "method": {"name": "r²SCAN supercell, relaxed in a fixed cell", "program": "dft", "known_error": "In 25 pure metals the vacancy's energy was 0.3 eV from the measured one on average and up to 1.1 eV off, and five vacancies other than O's in compounds with a gap were 0.2 to 1.1 eV too low; no alloy or metallic compound was checked, and of magnetic compounds only two oxides, whose O vacancies were 0.3 and 0.9 eV too high."}, "notes": ["It is in a supercell of 60 atoms that repeats every 11.1 Å.", "In the compound the chemical potential of As is at most its element's, and wherever it is lower, the vacancy costs less by as much.", "Only the neutral defect was calculated, though in a crystal with a gap a charged one may cost less.", "The remaining notes are on the crystal's structure and ground state.", "r²SCAN puts Cu's and Ag's filled d levels too high, so such a compound's gap is typically 0.6 to 1.1 eV too narrow, and can close."], "values": {"formation_energy_with_its_atom_put_in_its_element_eV": 2.44, "the_same_with_no_atom_moved_eV": 3.6, "element_as": "black As (space group Cmce, not its usual form)", "change_of_net_moment_muB": 1.0}, "structure": {"cell": {"a": 6.578, "b": 11.089, "c": 7.619, "beta": 115.04}, "sites": [["Ag", "4a", 0, 0.0425, 0], ["Zn", "4a", 0.0293, 0.2865, 0.5298], ["As", "4a", 0.4974, 0.1364, 0.5012], ["S", "4a", 0.379, 0.3708, 0.1547], ["S", "4a", 0.423, 0.2706, 0.7038], ["S", "4a", 0.4261, 0.0338, 0.1248]], "relaxed_in": "r²SCAN", "starting_structure": "a calculated one from the Alexandria database"}, "ground_state": {"method": "r²SCAN", "program": "dft", "energy_above_hull_meV_per_atom": 35, "magnetic_order": "none"}, "notes_on_the_results": {"notes": ["Relaxing moves the nearest atoms: 3 S by between 0.96 Å inwards and 0.01 Å outwards. The distances that shorten by 0.4 Å or more, to under 3.6 Å, are 1 S–S from 3.41 to 2.08 Å, 1 Ag–Ag from 3.92 to 3.14 Å, 1 Ag–Zn from 3.72 to 3.15 Å, 1 S–S from 3.54 to 2.88 Å, 1 As–Zn from 3.89 to 3.47 Å, 1 S–Zn from 3.97 to 3.40 Å and 2 more, which may include new bonds. One further Zn atom moves by 0.7 Å.", "The crystal's gap in r²SCAN is 2.31 eV, and the vacancy leaves 1.0 empty states in it, about 0.7 eV above the valence band. Its filled levels lie up to about 0.2 eV above the valence band.", "A learned potential (PET-OMat) gave DFT its first guess. It also pushed the atoms around this vacancy to look for other minima, and the lowest that it reached in that way led DFT to the form that counts. Such a search can miss a still lower one. Six further starting structures for DFT had a new bond between two of the vacancy's anions, or one anion moved into the empty site. Those gave no clearly lower form. Also relaxed: the same site from its first guess, 0.23 eV higher (its largest move is S's 0.76 Å and its shortest new contact is As–S at 2.19 Å); the same site from a starting structure with bonded anions, 0.34 eV higher (its largest move is S's 1.01 Å and its shortest new contact is S–S at 2.12 Å); the same site from a starting structure with bonded anions, 0.36 eV higher (its largest move is S's 0.99 Å and its shortest new contact is S–S at 2.14 Å); the same site from a starting structure with an anion in the empty site, 0.65 eV higher."]}, "run_times": {"this_property": ["The learned potential PET-OMat, relaxations of a supercell with a vacancy (59 atoms, 1 defect position): 47 s on 16 vCPUs (AMD EPYC).", "r²SCAN relaxation in a fixed cell, 19 runs (6 k-points): from 30 s (59 atoms, 9 steps) to 2.6 min (59 atoms, spin-polarised, 6 steps) on 16 vCPUs, summing to 26 min.", "r²SCAN single point, 20 runs (59 atoms, spin-polarised): from 27 s to 72 s (both of those: 6 k-points) on 16 vCPUs, summing to 14 min.", "r²SCAN single point, 2 runs (12 atoms): 10 s (30 k-points) and 18 s (90 k-points) on 4 vCPUs (AMD EPYC).", "Together these used 11 vCPU-hours.", "Its runs, timed or not, include those on the perfect crystal, but not any shared ones behind its element's energy."]}}